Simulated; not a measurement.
{"formula": "V3TeCl7", "space_group": "P3m1", "property": "electric field gradients and quadrupole couplings", "method": {"name": "r²SCAN+U+rVV10 (U = 1 eV on V)", "program": "dft", "known_error": "In our tests on 74 crystals, none a known magnet or with a U, 83 quadrupole couplings lay typically 10% from the measured ones, but small ones can be far off, and in four salts with nearly degenerate d orbitals Fe's Mössbauer splittings were mostly 1.6 to 3 times too large."}, "notes": ["The gradients are for atoms at rest. Vzz is the tensor's principal value of largest size. A coupling is the size of eQVzz/h, for the isotope's tabulated quadrupole moment Q (Stone, IAEA, INDC(NDS)-0833, 2021). A site's number counts its element's sites in the structure's order.", "Spin–orbit coupling is left out, which can move the gradients at and beside Te. In our tests it moved some heavy elements' by next to nothing, and Bi's in Bi₂Se₃ by over half.", "The gradients are those of the magnetic state, whose order, uneven filling of the orbitals or slight distortion can give a site a gradient or an asymmetry that the structure's symmetry forbids. Where it makes a site's atoms differ, the largest is given. An NQR line leaves out the hyperfine field of that order, which would split it.", "The remaining notes are on the crystal's structure and ground state.", "In our tests on five chlorides and bromides, the gap in r²SCAN with a U was up to 1.5 eV too narrow.", "r²SCAN+U+rVV10 can choose the wrong magnetic order, or give one to a crystal that really has none."], "caution": "The crystal's structure or ground state is in some doubt; see the notes after the results.", "values": {"sites": {"V": {"Vzz_1e21_V_per_m2": 6.97, "asymmetry": 0.06, "isotope": "51V", "quadrupole_coupling_size_MHz": 8.77, "highest_NQR_line_MHz": 1.88}, "Te": {"Vzz_1e21_V_per_m2": -3.63, "asymmetry": 0.07}, "Cl1": {"Vzz_1e21_V_per_m2": -0.59, "asymmetry": 0.18, "Vzz_axis": "at 63° to its shortest bond (to V)", "isotope": "35Cl", "quadrupole_coupling_size_MHz": 1.17, "highest_NQR_line_MHz": 0.588}, "Cl2": {"Vzz_1e21_V_per_m2": -10.6, "asymmetry": 0.54, "Vzz_axis": "at 86° to its shortest bond (to V)", "isotope": "35Cl", "quadrupole_coupling_size_MHz": 20.9, "highest_NQR_line_MHz": 10.9}, "Cl3": {"Vzz_1e21_V_per_m2": -10.1, "asymmetry": 0.23, "Vzz_axis": "at 85° to its shortest bond (to V)", "isotope": "35Cl", "quadrupole_coupling_size_MHz": 19.9, "highest_NQR_line_MHz": 10.1}}}, "structure": {"cell": {"a": 7.121, "c": 6.113}, "sites": [["V", "3d", 0.1646, 0.8354, 0], ["Te", "1a", 0, 0, 0.2897], ["Cl", "1b", "1/3", "2/3", 0.7637], ["Cl", "3d", 0.4933, 0.5067, 0.2074], ["Cl", "3d", 0.8408, 0.1592, 0.7838]], "relaxed_in": "r²SCAN+U+rVV10 (U = 1 eV on V)", "starting_structure": "a calculated one, made by putting other elements into a structure from the Materials Project or the Crystallography Open Database and relaxing it with the learned potential PET-OMat"}, "ground_state": {"method": "r²SCAN+U+rVV10", "program": "dft", "energy_above_hull_meV_per_atom": 143, "magnetic_order": "antiferromagnetic"}, "notes_on_the_results": {"notes": ["By Löwdin's projections, Cl1's p orbital along the axis of Vzz holds 1.83 electrons, and the two across it 1.82 each on average; Cl2's p orbital along the axis of Vzz holds 1.92 electrons, and the two across it 1.76 each on average; Cl3's p orbital along the axis of Vzz holds 1.91 electrons, and the two across it 1.77 each on average. These counts move charge from anions to cations, so they compare only between sites with like neighbours, and to about 0.03 electron. In our tests an imbalance of under 0.2 electron followed the gradient poorly.", "The remaining notes are on the crystal's structure and ground state.", "Another structure of this formula, one built by analogy with a form of Nb₃TeCl₇, in space group P-3m1, lies 6 meV per atom below the crystal.", "In its magnetic order, a distortion shifts atoms by up to 0.01 Å, which is averaged out in the structure that is given.", "The electrons with a U may settle in several states, and this is the lowest that a search found in this cell."]}, "run_times": {"this_property": ["r²SCAN+U+rVV10 single point with electric field gradients (22 atoms, 108 k-points, spin-polarised): 69 s on 16 vCPUs (AMD EPYC).", "r²SCAN+U+rVV10 single point (22 atoms, 108 k-points, spin-polarised): 97 s on 16 vCPUs (AMD EPYC).", "Together these used 44 vCPU-minutes."]}}